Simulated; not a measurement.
{"formula": "CsH", "space_group": "Cmcm", "property": "infrared spectrum", "method": {"name": "r²SCAN+rVV10, from the harmonic vibrations at Γ and the Born charges, with the response to a field in r²SCAN", "program": "dft", "known_error": "In our tests of r²SCAN on 200 measured infrared and Raman lines of 41 crystals, half of the frequencies were within 1.6% and nine in ten within 7%, soft ones worst, but no intensity was compared with a measurement."}, "notes": ["By symmetry, the optical modes are 2Ag + 2B1g + 2B3g, seen in Raman spectra alone; and B1u + B2u + B3u, seen in infrared spectra alone.", "Only a few kinds of bond are examined in naming a mode's motion, so it may also stretch others.", "The lines are at their harmonic, transverse frequencies. Stability away from Γ wasn't calculated. Intensities are areas, averaged over directions and for a mole of the formula as it's written. A relative one has the largest as 100, and is null where symmetry forbids the line. Brackets give the direction of the field that is absorbed. Only the main shares of the kinetic energy are given.", "The remaining notes are on the crystal's structure and ground state.", "The gap in r²SCAN+rVV10 is typically 20 to 30% too narrow, by our tests."], "caution": "Some of these results are doubtful; see the notes after them.", "values": {"infrared_active_lines": 3, "strongest_line_cm-1": 449, "its_intensity_km_per_mol": 1300, "total_intensity_km_per_mol": 3698, "highest_polar_longitudinal_frequency_cm-1": 748, "lines": [{"frequency_cm-1": 30, "symmetry": "B1g", "relative_intensity": null, "raman_active": true, "kinetic_energy": "Cs 100%"}, {"frequency_cm-1": 69, "symmetry": "B3g", "relative_intensity": null, "raman_active": true, "kinetic_energy": "Cs 100%"}, {"frequency_cm-1": 78, "symmetry": "Ag", "relative_intensity": null, "raman_active": true, "kinetic_energy": "Cs 100%"}, {"frequency_cm-1": 397, "symmetry": "B1g", "relative_intensity": null, "raman_active": true, "kinetic_energy": "H 100%", "motion": "stretches Cs–H"}, {"frequency_cm-1": 399, "symmetry": "B3u (∥ a)", "relative_intensity": 91, "raman_active": false, "kinetic_energy": "H 99%", "motion": "stretches Cs–H"}, {"frequency_cm-1": 433, "symmetry": "B2u (∥ b)", "relative_intensity": 94, "raman_active": false, "kinetic_energy": "H 99%", "motion": "stretches Cs–H"}, {"frequency_cm-1": 449, "symmetry": "B1u (∥ c)", "relative_intensity": 100, "raman_active": false, "kinetic_energy": "H 99%", "motion": "stretches Cs–H"}, {"frequency_cm-1": 530, "symmetry": "B3g", "relative_intensity": null, "raman_active": true, "kinetic_energy": "H 100%", "motion": "stretches Cs–H"}, {"frequency_cm-1": 535, "symmetry": "Ag", "relative_intensity": null, "raman_active": true, "kinetic_energy": "H 100%", "motion": "stretches Cs–H"}]}, "structure": {"cell": {"a": 3.911, "b": 11.507, "c": 5.014}, "sites": [["Cs", "4c", 0, 0.1208, 0.25], ["H", "4c", 0, 0.3891, 0.25]], "relaxed_in": "r²SCAN+rVV10", "starting_structure": "a calculated one from the Materials Cloud three-dimensional crystals database, as copied in the data set Massive Atomic Diversity"}, "ground_state": {"method": "r²SCAN+rVV10", "program": "dft", "energy_above_hull_meV_per_atom": 16, "magnetic_order": "none"}, "notes_on_the_results": {"notes": ["The second strongest line, at 433 cm⁻¹, is 94% as strong as the strongest, so a small error could make them change places.", "The Born charges, as means over directions and each element's atoms, are 1.12 for Cs and −1.12 for H.", "The remaining notes are on the crystal's structure and ground state.", "The crystal lies 16 meV per atom above another structure of this formula, one from the Materials Project in space group Pm-3m.", "Another structure of this formula, a measured one (COD 9008622) in space group Fm-3m, lies 9 meV per atom below the crystal."]}, "run_times": {"this_property": ["r²SCAN+rVV10 finite-difference Γ-point phonons with their ground state (4 atoms, 144 k-points): 12 s on 16 vCPUs (Intel Xeon).", "r²SCAN DFPT permittivity and Born charges with their ground state (4 atoms, 144 k-points, further k-points of its own for the field's response): 11 s on 4 vCPUs (AMD EPYC).", "Together these used 3.9 vCPU-minutes."]}}